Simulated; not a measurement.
{"property": "capture of carriers at a defect's level", "host": "α-Al₂O₃", "formula": "Al2O3", "space_group": "R-3c", "defect": "Ga on a site of Al next to Ge on a site of Al", "symbol": "Ga_Al–Ge_Al", "level": "(0/-1)", "series": ["Capture at the levels of Ga_Al–Ge_Al in α-Al₂O₃", "Capture at the (0/-1) level of Ga_Al in α-Al₂O₃, alone and with a neighbouring defect", "Capture at the (0/-1) level of Ge_Al in α-Al₂O₃, alone and with a neighbouring defect"], "method": "Every value is calculated by DFT, and not measured, in our plane-wave PAW DFT code. Each is under its method's name: the screened hybrid HSE06; DD-r²SCAN, which is r²SCAN with a share of 1/ε∞ = 0.322 of unscreened exact exchange; the middle-range hybrid HISS; or plain r²SCAN, whose gap is too narrow. The cell has 190 sites, on r²SCAN's lattice, with one mean-value k-point and smooth cutoffs centred on 510 eV (HSE06 and HISS) and 540 eV (DD-r²SCAN and r²SCAN). Each charge's start came from a search of many sites, shapes and spins in r²SCAN and HSE06, on an earlier build. HSE06 relaxed those starts. To find two states that a downhill path joins, one charge's structure is then given the other charge and relaxed. Each method relaxed both states at those spins, and followed each along the line through the minima, with closed shells kept unpolarised. Lower electronic states were searched for at both minima's structures, and not at the other points. The points take a looser SCF tolerance than the default, which moved a test's energy by under 0.2 meV. Where the carrier leaves its orbital on the defect, the difference of the two curves is extended as a straight line. Levels have Kumagai and Oba's correction (Phys. Rev. B 89, 195205), and count from that method's own band edges. The ions beyond the cell are added, as a second vibration that a point charge displaces, to the relaxation energies, Huang–Rhys factors, light, barriers and cross-sections. Cross-sections follow Alkauskas, Yan and Van de Walle (Phys. Rev. B 90, 075202), on each method's anharmonic curves. All take HSE06's electron–phonon coupling with the bands within 26 meV of the edge, uncorrected for the cell's charge, and a point charge's Sommerfeld factor at HSE06's harmonic mean mass. That analysis is by our own code. There is no spin–orbit coupling, dispersion term, vibrational entropy or narrowing of the gap by vibrations.", "lab_check": {"result": "This kind missed most of the marks that were set before it was compared with measurements. Only its levels passed. The figures are HSE06's, mostly for Si, Ge and GaN, and no gate oxide or silicon nitride was checked.", "levels": "Passed in HSE06 and DD-r²SCAN, and missed in the other two. 55 of 57 were found, and missed by 0.13 eV on average (10% of the gap), and by up to 0.67. DD-r²SCAN's missed by 0.13, HISS's by 0.18 and r²SCAN's by 0.28. Differences within a host missed by 0.14 eV, which is 90% of their mean size, though those over 0.2 eV had the right sign in 93% of pairs. The only three in oxides (Ga₂O₃ and ZnO) were all about 0.4 eV too shallow (34 to 71% of their depth). HSE06's gaps of GaN and AlN are 8% too narrow, and the other hybrids' 5 to 16% too wide. Oxides' gaps may be further off.", "relaxation_energies": "Missed. 20 were too large by 0.17 eV on average (53% of the measured mean), as an offset and not a factor, and the other hybrids' were larger still. In GaN about 0.07 eV of that comes from how the measured ones are defined. Changes within a host were good to 28%, and those over 0.1 eV had the right sign in 96% of pairs. Ten phonon energies were 37% too low, largely as they leave out the ions beyond the cell.", "light": "Missed. All 16 energies were too low, by 0.45 eV on average (17%; DD-r²SCAN's missed by 12% and HISS's by 11%) and by up to 1.3 in ZnO, though changes over 0.2 eV within a host all had the right sign. Ten widths in GaN were within 11% on average, but their order was unreliable.", "cross_sections": "Missed badly. 30 of 44 got a value. The 16 that release under three times their relaxation energy were off by a median factor of 10, and by up to 10⁵. The other 14 were off by a median factor of about 6,000, and by up to 10¹⁰ or more, nearly all too low, as were all 7 at attractive centres.", "barriers": "Missed. The cross-sections' own had a value for only 11, which missed by 0.02 eV on average, or as much as their size. Of the 16 classical barriers on the curves, 8 were under 0.1 eV, and the rest were 0.12 to 2.3 eV. So a high barrier or a small cross-section here doesn't show that the real capture is slow."}, "known_error": "A random sample, of 69 levels of 25 defects, was repeated in HSE06 in a cell about twice as large, at one k-point. In gaps over 2 eV the levels moved by 0.3% of the gap on average, the relaxation energies by 1.5% of their mean and the barriers by 5% of theirs. In narrower gaps those were 1.3%, 7% and 27%, the last mostly in a few cases. Cross-sections typically moved under twofold, but at worst by over 10⁵ (in Ge). By the later, fuller set of those repeats, about one in nine distances between the minima, and one in seven Huang–Rhys factors, moved by 10% or more. Searching 26 crossings in all coordinates changed their barriers by about 20% of their mean, and lowered 5 by over 0.1 eV. In a small cell, VASP's HSE06 repeated 172 sums of the two relaxation energies to 0.3% of their mean in the wider gaps, and to 0.5% in the narrower. In one more it ended in another electronic state, and was 55% higher. A barrier that rests on an extended curve is rough. Searching 61 defects again, with three times the random moves, found a lower state at 7 of their 183 stable charges (4%).", "definitions": "Q is the mass-weighted distance along the straight line from the higher charge's minimum (x = 0) to the lower's (x = 1). A charge's relaxation energy is its energy at the other's structure above its own minimum. Its phonon energy is from the cell's curvature along Q about that minimum, and its Huang–Rhys factor counts the phonons in its relaxation. A barrier on the curves is the least classical energy at which the two states meet, with the carrier at its band's edge. Tunnelling or a crossing off the line can make a real activation energy far lower, and a repulsive centre's field adds to it. Marcus's is (released − λ)²/4λ, for the mean relaxation energy λ, where the two are within twofold. A capture is inverted if it releases more than the final charge's relaxation energy. Light's energies are vertical ones, between the level and that band's edge. They're given where they lie in the gap and both charges keep the carrier on the defect, and don't show that it glows. A width is at half height, for a Gaussian. It takes one vibration along the line for all those in the cell, and so is narrower than they would give wherever soft and stiff ones both take part. A cross-section is for direct capture by many phonons alone, into one final structure, and is the coefficient over √(3kT/m), with the density-of-states mass. It leaves out capture through excited or hydrogen-like states, other vibrations, Auger capture and light, so a real one can be far larger. The carrier is taken to be in its band, though many oxides trap holes by themselves. A host's atom between the sites, with an empty site beside it, has sometimes just swung aside by about 1 Å, with its bonds whole. A small v is a vacancy.", "notes_with_values_in_HSE06_unless_they_name_another_method": ["Some of these results are doubtful; see the notes after them."], "band_gap_eV": {"HSE06": 8.11, "DD-r²SCAN": 10.15, "HISS": 9.45, "r²SCAN": 7.15}, "level_above_valence_band_eV": {"HSE06": 5.28, "DD-r²SCAN": 6.44, "HISS": 5.93, "r²SCAN": 4.54}, "distance_between_the_minima_u½Å": {"HSE06": 2.21, "DD-r²SCAN": 2.35, "HISS": 2.25, "r²SCAN": 2.2}, "longest_move_of_an_atom_Å": {"HSE06": 0.17, "DD-r²SCAN": 0.19, "HISS": 0.18, "r²SCAN": 0.17}, "part_of_each_relaxation_energy_from_ions_beyond_the_cell_eV": 0.39, "states": [{"charge": 0, "net_spin_μB": 1, "structure_in_HSE06": "One Ge lies on a 6-fold site of Al, with 6 O at 1.97 to 2.11 Å. One Ga lies on a 6-fold site of Al, with 6 O at 1.90 to 2.05 Å. Those two atoms are 2.79 Å apart.", "relaxation_energy_eV": {"HSE06": 1.66, "DD-r²SCAN": 1.79, "HISS": 1.81, "r²SCAN": 1.59}, "phonon_energy_meV": {"HSE06": 48, "DD-r²SCAN": 48, "HISS": 50, "r²SCAN": 47}, "Huang_Rhys_factor": {"HSE06": 30.0, "DD-r²SCAN": 32.0, "HISS": 32.0, "r²SCAN": 29.0}}, {"charge": -1, "net_spin_μB": 0, "structure_in_HSE06": "One Ge lies on a 6-fold site of Al, with 6 O at 2.08 to 2.29 Å. One Ga lies on a 6-fold site of Al, with 6 O at 1.94 to 2.00 Å. Those two atoms are 2.86 Å apart.", "relaxation_energy_eV": {"HSE06": 1.78, "DD-r²SCAN": 1.93, "HISS": 1.96, "r²SCAN": 1.71}, "phonon_energy_meV": {"HSE06": 48, "DD-r²SCAN": 47, "HISS": 50, "r²SCAN": 47}, "Huang_Rhys_factor": {"HSE06": 33.0, "DD-r²SCAN": 37.0, "HISS": 35.0, "r²SCAN": 32.0}}], "electron_capture": {"reaction": "Ga_Al–Ge_Al(0) + e⁻ → Ga_Al–Ge_Al(-1)", "centre": "neutral", "energy_released_eV": {"HSE06": 2.84, "DD-r²SCAN": 3.71, "HISS": 3.52, "r²SCAN": 2.61}, "barrier_rests_on_an_extended_curve_in": "DD-r²SCAN", "Marcus's_barrier_eV": {"HSE06": 0.18, "DD-r²SCAN": 0.46, "HISS": 0.36, "r²SCAN": 0.14}, "emitted_light_eV": {"HSE06": 1.06, "DD-r²SCAN": 1.77, "HISS": 1.56, "r²SCAN": 0.9}, "its_width_at_0_K_eV": {"HSE06": 0.78, "DD-r²SCAN": 0.81, "HISS": 0.83}, "absorbed_light_that_frees_the_carrier_eV": {"HSE06": 4.49, "DD-r²SCAN": 5.49, "HISS": 5.32, "r²SCAN": 4.2}, "direct_multiphonon_cross_section_at_300_K_cm²": {"HSE06": 1.3e-15, "DD-r²SCAN": 9e-18, "HISS": 6.5e-17, "r²SCAN": 2.9e-15}, "its_range_among_the_hybrids_in_decades": 2.2, "in_HSE06": {"coupling_eV_per_u½Å": 0.1, "coupling_taken_at": "Ga_Al–Ge_Al(-1)", "Sommerfeld_factor_at_300_K": 1.0, "coefficient_at_300_K_cm³_per_s": 2.5e-08, "cross_section_cm²": {"150 K": 1.2e-15, "450 K": 1.9e-15}, "its_activation_energy_near_300_K_eV": 0.02}}, "hole_capture": {"reaction": "Ga_Al–Ge_Al(-1) + h⁺ → Ga_Al–Ge_Al(0)", "centre": "attractive", "energy_released_eV": {"HSE06": 5.28, "DD-r²SCAN": 6.44, "HISS": 5.93, "r²SCAN": 4.54}, "barrier_on_the_curves_eV": {"HSE06": "over 2.5", "DD-r²SCAN": "over 2.5", "HISS": "over 2.5"}, "Marcus's_barrier_eV": {"HSE06": 1.84, "DD-r²SCAN": "over 2.5", "HISS": 2.18, "r²SCAN": 1.27}, "emitted_light_eV": {"HSE06": 3.62, "DD-r²SCAN": 4.65, "HISS": 4.12, "r²SCAN": 2.95}, "its_width_at_0_K_eV": {"HSE06": 0.72, "DD-r²SCAN": 0.74, "HISS": 0.76, "r²SCAN": 0.71}, "absorbed_light_that_frees_the_carrier_eV": {"HSE06": 7.06, "DD-r²SCAN": 8.38, "HISS": 7.89, "r²SCAN": 6.25}, "doubts_on_the_cross_section": "In HSE06 the capture releases over three times its relaxation energy, where one vibration gives far too little, and other routes usually take over. An attractive centre often captures much faster through its hydrogen-like states.", "direct_multiphonon_cross_section_at_300_K_cm²": {"HSE06": "under 1e-24", "DD-r²SCAN": "under 1e-24", "HISS": "under 1e-24", "r²SCAN": "under 1e-24"}, "in_HSE06": {"coupling_eV_per_u½Å": 0.037, "coupling_taken_at": "Ga_Al–Ge_Al(0)", "Sommerfeld_factor_at_300_K": 15.0}}, "agreement_between_methods": {"the_level_lies": {"in the gap's upper half": "HSE06, DD-r²SCAN, HISS and r²SCAN"}, "the_lower_barrier_on_the_curves_is": {"the electron's": "HSE06, DD-r²SCAN, HISS and r²SCAN"}, "the_electron's_capture_is": {"inverted": "HSE06, DD-r²SCAN, HISS and r²SCAN"}, "the_hole's_capture_is": {"inverted": "HSE06, DD-r²SCAN, HISS and r²SCAN"}, "range_of_λ_among_the_hybrids_as_percent_of_its_mean": 9}, "atoms_in_HSE06": {"orbital_that_takes_the_carrier": "By Löwdin's projections at x = 0.5 and one k-point, which can make like atoms differ, it has 44% on Ge1 (mostly s), 11% on O4 (mostly p), 11% on O5 (mostly p) and 11% on O6 (mostly p), and 1% on the half of the atoms that is furthest from the defect.", "bonds_and_near_distances_that_change_most_Å_from_0_to_-1": ["O9–Ge1 2.112 → 2.294", "O8–Ge1 2.112 → 2.293", "O7–Ge1 2.112 → 2.293", "O4–Ge1 1.972 → 2.077", "O5–Ge1 1.972 → 2.076", "O6–Ge1 1.972 → 2.075"], "columns": "atom | place at x = 0, in Å from the defect's middle | move to x = 1, in Å | moments at x = 0 and 1, in μB | Bader charges likewise", "nearest_atoms": ["Ge1 | 0.00 0.00 -1.40 | 0.00 0.00 -0.16 | 0.36 0.00 | 1.95 1.42", "Ga1 | 0.00 0.00 1.40 | 0.00 0.00 -0.09 | 0.00 0.00 | 2.04 2.05", "O1 | -0.76 1.54 2.21 | 0.01 0.00 0.01 | 0.00 0.00 | -1.62 -1.63", "O2 | 1.71 -0.12 2.21 | -0.01 -0.01 0.01 | 0.00 0.00 | -1.62 -1.63", "O3 | -0.96 -1.43 2.21 | 0.00 0.01 0.01 | 0.00 0.00 | -1.62 -1.63", "O4 | -0.80 -1.62 -2.17 | -0.08 -0.15 -0.01 | 0.12 0.00 | -1.60 -1.67", "O5 | 1.81 0.12 -2.17 | 0.17 0.01 -0.01 | 0.12 0.00 | -1.60 -1.67", "O6 | -1.00 1.51 -2.17 | -0.09 0.14 -0.01 | 0.12 0.00 | -1.60 -1.67", "O7 | 0.79 1.33 0.05 | 0.03 0.03 0.05 | 0.06 0.00 | -1.57 -1.59", "O8 | -1.54 0.02 0.05 | -0.05 0.01 0.05 | 0.06 0.00 | -1.57 -1.59", "O9 | 0.76 -1.34 0.05 | 0.01 -0.05 0.05 | 0.06 0.00 | -1.57 -1.59"]}, "curves_in_HSE06": {"columns": "x | Q in u½Å | the cell's energy in eV above its own minimum, of Ga_Al–Ge_Al(0) | of Ga_Al–Ge_Al(-1). Brackets mark a point that the curve leaves out, as one charge's electrons are changing their state there or before it, and a dash one that wasn't obtained.", "points": ["-1.43 | -3.16 | 2.323 | –", "-1.00 | -2.22 | 1.367 | (4.472)", "-0.66 | -1.45 | 0.601 | (3.479)", "-0.32 | -0.72 | 0.146 | 2.377", "0.00 | 0.00 | 0.000 | 1.383", "0.25 | 0.55 | 0.084 | 0.778", "0.50 | 1.11 | 0.329 | 0.344", "0.75 | 1.66 | 0.726 | 0.085", "1.00 | 2.21 | 1.263 | 0.000", "1.32 | 2.92 | 2.137 | 0.135", "1.68 | 3.72 | 3.330 | 0.591", "2.06 | 4.55 | 4.787 | 1.386", "2.47 | 5.46 | 6.557 | 2.582"]}, "host_crystal": {"primitive_cell_Å": ["-4.7596 0.0000 0.0000", "2.3798 -4.1219 0.0000", "-2.3798 1.3740 4.3321"], "supercell_matrix": [[-2, -3, -1], [0, 2, -1], [3, 0, -1]], "nearest_image_Å": 12.7, "means_over_directions_in_r²SCAN": {"optical_permittivity": 3.1, "static_permittivity": 10.1, "mean_longitudinal_optical_phonon_meV": 108}, "masses_of_one_band_and_valley_in_HSE06": {"electron": {"density_of_states": 0.38, "harmonic_mean": 0.38}, "hole": {"density_of_states": 2.1, "harmonic_mean": 0.9}}}, "notes_on_the_results": {"notes_with_values_in_HSE06_unless_they_name_another_method": ["Ga_Al–Ge_Al(0) is never the lowest charge (a negative U), by at least 0.36 eV: +1 and -1 are equal at 5.63 eV from the valence band's edge."]}, "run_times": ["HSE06 relaxation and search for lower electronic states in our DFT code, 3 runs (190 atoms): 20 to 24 s each on one H100.", "HSE06 in our DFT code: both charges' relaxations, the points of both curves, and the searches for lower electronic states (190 atoms): 158 s on one H100.", "HSE06 relaxation of the perfect supercell, and band edges in the primitive cell, in our DFT code (190 atoms): 22 s on one H200.", "HSE06 electron–phonon couplings with the band edges in our DFT code (190 atoms): 102 s on one H100.", "DD-r²SCAN in our DFT code: both charges' relaxations, the points of both curves, and the searches for lower electronic states (190 atoms): 187 s on one H100.", "DD-r²SCAN relaxation of the perfect supercell, and band edges in the primitive cell, in our DFT code (190 atoms): 14 s on one H200.", "HISS in our DFT code: both charges' relaxations, the points of both curves, and the searches for lower electronic states (190 atoms): 187 s on one H100.", "HISS relaxation of the perfect supercell, and band edges in the primitive cell, in our DFT code (190 atoms): 28 s on one H200.", "r²SCAN in our DFT code: both charges' relaxations, the points of both curves, and the searches for lower electronic states (190 atoms): 750 s on 32 vCPUs (AMD EPYC 9755).", "r²SCAN relaxation of the perfect supercell, and band edges in the primitive cell, in our DFT code (190 atoms): 12 s on 32 vCPUs (AMD EPYC)."]}